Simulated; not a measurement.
{"formula": "SrTeO3", "space_group": "P2_1/c", "property": "phonon spectrum", "method": {"name": "harmonic phonons by finite displacements in r²SCAN", "program": "The DFT code for the forces and phonopy 4.13 for the interpolation, with our own scripts for the force constants and sums", "known_error": "In our tests of r²SCAN on insulators without moments, the highest optical frequency at Γ, without any longitudinal shift, was typically 1.3% from the measured one (91 crystals) and the entropy at 298 K 1.2% (62), with nine in ten within about 6 and 4%, but one soft polar mode was 30% too low."}, "notes": ["The force constants are from frozen waves at 8 distinct wavevectors, on a superlattice that is at least 13 Å across.", "The LO–TO splitting is from Born charges and ε∞ found by perturbation theory with r²SCAN.", "The optical frequencies at Γ are without the shift of the longitudinal modes.", "The sums over the modes are given whether or not the crystal survives to each temperature, and leave out anharmonicity and thermal expansion.", "An instability between the calculated wavevectors could be missed, as could a weak one to a uniform strain.", "The Debye temperature is that of a Debye spectrum with the same mean frequency, and can lie far from the usual one, which rests on the sound waves.", "The dispersion's lines are in the reciprocal axes of the conventional cell, and run from Γ up to the wave that doubles the primitive cell. A point with * is interpolated, which is least sure for the lowest branches, and can make a real mode imaginary. At ζ = 0 the longitudinal modes have their shift for that direction.", "Wavevectors q are in the reciprocal axes of the conventional cell.", "The values leave out spin–orbit coupling.", "The remaining notes are on the crystal's structure and ground state.", "The gap in r²SCAN is typically 20 to 30% too narrow, by our tests."], "values": {"has_imaginary_modes": false, "highest_frequency_cm-1": 795, "optical_frequencies_at_gamma_cm-1": [63, 71, 80, 80, 86, 86, 88, 92, 94, 95, 109, 115, 116, 134, 135, 139, 142, 143, 146, 168, 168, 172, 174, 176, 181, 182, 191, 192, 193, 205, 220, 225, 229, 288, 292, 304, 308, 334, 344, 356, 357, 370, 381, 387, 391, 668, 671, 687, 688, 704, 709, 715, 724, 753, 764, 768, 769], "highest_longitudinal_frequency_at_gamma_cm-1": 795, "frequencies_at_zone_boundary_cm-1": {"q = (1/2, 0, 1/2)": [40, 40, 55, 55, 80, 80, 82, 82, 84, 84, 93, 93, 104, 104, 127, 127, 136, 136, 139, 139, 146, 146, 162, 162, 170, 170, 187, 187, 192, 192, 197, 197, 215, 215, 222, 222, 297, 297, 306, 306, 348, 348, 360, 360, 374, 374, 398, 398, 673, 673, 690, 690, 713, 713, 728, 728, 760, 760, 770, 770], "q = (0, 0, 1/2)": [42, 42, 50, 50, 75, 75, 88, 88, 90, 90, 98, 98, 108, 108, 116, 116, 123, 123, 146, 146, 151, 151, 168, 168, 178, 178, 185, 185, 189, 189, 189, 189, 214, 214, 237, 237, 293, 293, 307, 307, 338, 338, 360, 360, 368, 368, 398, 398, 673, 673, 688, 688, 707, 707, 744, 744, 762, 762, 777, 777], "q = (0, 1/2, 0)": [49, 49, 53, 53, 69, 69, 86, 86, 93, 93, 103, 103, 110, 110, 122, 122, 134, 134, 139, 139, 141, 141, 157, 157, 165, 165, 177, 177, 180, 180, 203, 203, 221, 221, 234, 234, 297, 297, 311, 311, 340, 340, 356, 356, 371, 371, 399, 399, 677, 677, 697, 697, 715, 715, 726, 726, 753, 753, 784, 784], "q = (1/2, 0, 0)": [51, 67, 71, 72, 79, 80, 82, 87, 87, 88, 96, 106, 109, 111, 114, 115, 123, 123, 141, 143, 152, 153, 159, 164, 166, 173, 180, 183, 187, 196, 196, 211, 217, 220, 227, 258, 299, 300, 300, 305, 330, 335, 353, 354, 372, 389, 396, 398, 675, 682, 691, 697, 699, 700, 711, 745, 755, 764, 773, 778], "q = (1/2, 1/2, 1/2)": [56, 56, 66, 66, 76, 76, 80, 80, 89, 89, 101, 101, 106, 106, 124, 124, 137, 137, 140, 140, 142, 142, 150, 150, 172, 172, 178, 178, 179, 179, 202, 202, 215, 215, 232, 232, 299, 299, 308, 308, 348, 348, 359, 359, 367, 367, 402, 402, 673, 673, 690, 690, 710, 710, 736, 736, 753, 753, 777, 777], "q = (0, 1/2, 1/2)": [59, 59, 66, 66, 80, 80, 82, 82, 97, 97, 114, 114, 118, 118, 119, 119, 125, 125, 135, 135, 142, 142, 159, 159, 168, 168, 175, 175, 185, 185, 203, 203, 218, 218, 234, 234, 297, 297, 311, 311, 347, 347, 350, 350, 363, 363, 404, 404, 673, 673, 693, 693, 711, 711, 733, 733, 751, 751, 787, 787], "q = (1/2, 1/2, 0)": [62, 62, 75, 75, 83, 83, 92, 92, 98, 98, 100, 100, 117, 117, 121, 121, 126, 126, 134, 134, 144, 144, 151, 151, 169, 169, 175, 175, 182, 182, 209, 209, 219, 219, 246, 246, 296, 296, 310, 310, 333, 333, 357, 357, 370, 370, 401, 401, 669, 669, 690, 690, 706, 706, 735, 735, 755, 755, 780, 780]}, "dispersion_cm-1": {"(ζ, 0, 0)": {"ζ = 0": [0, 0, 0, 63, 71, 80, 80, 86, 86, 88, 92, 94, 95, 115, 116, 120, 134, 135, 139, 142, 143, 146, 168, 172, 172, 176, 181, 182, 184, 191, 193, 202, 205, 221, 225, 243, 288, 292, 304, 316, 334, 354, 356, 357, 381, 387, 391, 400, 668, 687, 687, 704, 704, 709, 715, 724, 753, 768, 769, 778], "ζ = 1/4*": [33, 40, 48, 69, 77, 78, 84, 85, 89, 93, 97, 99, 103, 108, 114, 117, 125, 128, 141, 146, 147, 156, 166, 166, 168, 172, 182, 182, 186, 188, 197, 208, 210, 221, 224, 251, 292, 293, 302, 314, 333, 341, 353, 357, 377, 390, 393, 399, 671, 684, 687, 702, 703, 707, 708, 735, 753, 766, 772, 779], "ζ = 1/2": [51, 67, 71, 72, 79, 80, 82, 87, 87, 88, 96, 106, 109, 111, 114, 115, 123, 123, 141, 143, 152, 153, 159, 164, 166, 173, 180, 183, 187, 196, 196, 211, 217, 220, 227, 258, 299, 300, 300, 305, 330, 335, 353, 354, 372, 389, 396, 398, 675, 682, 691, 697, 699, 700, 711, 745, 755, 764, 773, 778]}, "(0, ζ, 0)": {"ζ = 0": [0, 0, 0, 63, 71, 80, 81, 86, 86, 88, 92, 95, 99, 109, 115, 116, 135, 135, 139, 142, 143, 156, 168, 168, 172, 174, 176, 182, 182, 192, 193, 193, 221, 225, 229, 236, 292, 304, 308, 310, 334, 344, 356, 357, 370, 387, 391, 391, 671, 687, 688, 704, 708, 715, 720, 724, 753, 764, 768, 795], "ζ = 1/4*": [25, 28, 52, 65, 73, 74, 77, 80, 86, 87, 99, 103, 106, 111, 113, 119, 132, 137, 138, 141, 143, 156, 160, 165, 166, 171, 176, 177, 180, 187, 198, 200, 218, 226, 233, 233, 293, 301, 310, 311, 336, 344, 353, 358, 372, 376, 395, 397, 672, 683, 690, 703, 709, 719, 722, 724, 752, 758, 775, 792], "ζ = 1/2": [49, 49, 53, 53, 69, 69, 86, 86, 93, 93, 103, 103, 110, 110, 122, 122, 134, 134, 139, 139, 141, 141, 157, 157, 165, 165, 177, 177, 180, 180, 203, 203, 221, 221, 234, 234, 297, 297, 311, 311, 340, 340, 356, 356, 371, 371, 399, 399, 677, 677, 697, 697, 715, 715, 726, 726, 753, 753, 784, 784]}, "(0, 0, ζ)": {"ζ = 0": [0, 0, 0, 63, 71, 80, 80, 86, 86, 88, 92, 94, 95, 109, 115, 116, 134, 135, 142, 143, 145, 146, 168, 172, 174, 176, 181, 182, 191, 191, 193, 195, 205, 221, 225, 243, 288, 292, 304, 326, 334, 347, 356, 357, 377, 381, 387, 391, 668, 681, 687, 704, 709, 715, 724, 748, 753, 768, 769, 784], "ζ = 1/4*": [21, 26, 51, 62, 68, 74, 79, 85, 92, 94, 95, 97, 100, 103, 113, 120, 129, 130, 141, 147, 150, 150, 171, 172, 173, 176, 181, 184, 189, 189, 191, 194, 207, 223, 228, 240, 290, 293, 303, 320, 335, 346, 351, 363, 372, 373, 393, 397, 669, 678, 688, 697, 703, 713, 735, 748, 756, 766, 771, 782], "ζ = 1/2": [42, 42, 50, 50, 75, 75, 88, 88, 90, 90, 98, 98, 108, 108, 116, 116, 123, 123, 146, 146, 151, 151, 168, 168, 178, 178, 185, 185, 189, 189, 189, 189, 214, 214, 237, 237, 293, 293, 307, 307, 338, 338, 360, 360, 368, 368, 398, 398, 673, 673, 688, 688, 707, 707, 744, 744, 762, 762, 777, 777]}}, "density_of_states": {"bin_width_cm-1": 40, "percent_of_modes": [1, 9, 15, 13, 13, 8, 1, 7, 6, 6, 2, 0, 0, 0, 0, 0, 3, 7, 6, 4]}, "mean_frequency_cm-1": 296, "mean_frequency_by_element_cm-1": {"Sr": 133, "Te": 185, "O": 387}, "debye_temperature_of_the_mean_frequency_K": 567, "widest_gap_cm-1": 263, "branch_groups": [{"branches": 36, "range_cm-1": [0, 258], "kinetic_energy_percent": {"O": 39, "Sr": 33, "Te": 28}}, {"branches": 12, "range_cm-1": [288, 405], "kinetic_energy_percent": {"O": 92}}, {"branches": 12, "range_cm-1": [668, 795], "kinetic_energy_percent": {"O": 90, "Te": 10}}], "zero_point_energy_meV_per_atom": 55.0, "vibrational_free_energy_meV_per_atom": {"50 K": 55, "100 K": 52, "200 K": 37, "298 K": 13, "600 K": -96, "1000 K": -298}, "vibrational_entropy_J_per_K_mol_atoms": {"50 K": 2.8, "100 K": 8.8, "200 K": 19.0, "298 K": 26.6, "600 K": 42.0, "1000 K": 54.3}, "isochoric_heat_capacity_J_per_K_mol_atoms": {"50 K": 5.6, "100 K": 11.7, "200 K": 17.5, "298 K": 20.3, "600 K": 23.4, "1000 K": 24.4}, "isochoric_specific_heat_at_298_K_J_per_g_K": 0.386, "mean_on_site_force_constant_N_per_m": {"Sr": 105, "Te": 539, "O": 194}, "rms_displacement_along_one_axis_at_298_K_Å": {"Sr": 0.094, "Te": 0.087, "O": 0.121}, "rms_displacement_along_one_axis_at_0_K_Å": {"Sr": 0.042, "Te": 0.036, "O": 0.066}, "rms_displacement_by_axis_at_298_K_Å": {"Sr": {"a": 0.1, "b": 0.085, "c": 0.098}, "Te": {"a": 0.092, "b": 0.082, "c": 0.09}, "O": {"a": 0.13, "b": 0.117, "c": 0.124}}}, "structure": {"cell": {"a": 6.796, "b": 7.238, "c": 8.716, "beta": 126.73}, "sites": [["Sr", "4e", 0.139, 0.1286, 0.3695], ["Te", "4e", 0.372, 0.6689, 0.6048], ["O", "4e", 0.0881, 0.6839, 0.9799], ["O", "4e", 0.2221, 0.0297, 0.9368], ["O", "4e", 0.394, 0.5899, 0.8189]], "relaxed_in": "r²SCAN", "starting_structure": "a calculated one from the Materials Project"}, "ground_state": {"method": "r²SCAN", "program": "dft", "energy_above_hull_meV_per_atom": 0, "magnetic_order": "none"}, "notes_on_the_results": {"notes": ["The zone's boundary is listed only where a wave doubles the cell. The softest mode there has 46% of its kinetic energy on Te, 36% on Sr and 18% on O."]}, "run_times": {"this_property": ["r²SCAN single point, 33 runs (20 atoms, 32 k-points): 19 to 39 s each on 4 vCPUs (AMD EPYC), summing to 15 min.", "r²SCAN single point, 105 runs (40 atoms, 16 k-points): 14 to 34 s each on 16 vCPUs (AMD EPYC), summing to 32 min.", "r²SCAN DFPT permittivity and Born charges with their ground state (20 atoms, 36 k-points, further k-points of its own for the field's response): 17 s on 16 vCPUs (AMD EPYC).", "phonopy, phonon spectrum and thermal properties from given force constants (20 atoms): 4 s on 4 vCPUs (AMD EPYC).", "phonopy, phonon density of states from given force constants (20 atoms): 3 s on 4 vCPUs (AMD EPYC).", "phonopy, phonon dispersion from given force constants (20 atoms): 2 s on 4 vCPUs (AMD EPYC).", "Together these used 9.5 vCPU-hours."]}}